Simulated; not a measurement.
{"formula": "FeNi14Rh", "space_group": "Amm2", "property": "plasma frequency and Fermi velocity", "method": {"name": "r²SCAN", "program": "The DFT code and BoltzTraP2 26.3.1", "known_error": "In our tests on 28 metals, its plasma frequencies missed the measured ones by 13% in the median and were mostly too high, most of all in the magnets Fe and FeSn, at 1.7 and 2.6 times the measured."}, "notes": ["BoltzTraP2 interpolated the bands from 3848 irreducible k-points. The sums over the Fermi surface are at 300 K, without spin–orbit coupling. The plasma frequency is Drude's, unscreened. All electrons are taken to have one mean free path λ, which isn't calculated. Correlations that make electrons heavier are left out.", "These are the figures of the magnetic order that is given, and can change much with that order.", "The remaining notes are on the crystal's structure and ground state.", "r²SCAN puts the magnetic metals Cr, Fe and Co too low in energy beside many of their compounds, so one that has been made can seem unstable, most of all where that element is among its competing phases.", "r²SCAN can give a metal moments that are too large, or that the real one lacks, and can choose the wrong order."], "caution": "The crystal's structure or ground state is in some doubt; see the notes after the results.", "structure": {"cell": {"a": 8.129, "b": 4.973, "c": 8.625}, "sites": [["Fe", "2a", 0, 0, 0], ["Ni", "2b", 0.5, 0, 0.1677], ["Ni", "2b", 0.5, 0, 0.6674], ["Ni", "4c", 0.2504, 0, 0.835], ["Ni", "4c", 0.2535, 0, 0.3329], ["Ni", "4d", 0, 0.249, 0.2488], ["Ni", "4e", 0.5, 0.2504, 0.9165], ["Ni", "8f", 0.2541, 0.247, 0.0847], ["Rh", "2a", 0, 0, 0.4986]], "relaxed_in": "r²SCAN", "starting_structure": "a calculated one from the Alexandria database"}, "values": {"plasma_frequency_eV": 5.08, "rms_fermi_velocity_1e5_m_per_s": 3.28, "resistivity_times_mean_free_path_1e-16_ohm_m2": 8.84, "lowest_plasma_frequency_eV": 4.67, "highest_plasma_frequency_eV": 5.34, "resistivity_times_mean_free_path_along_best_axis_1e-16_ohm_m2": 7.78, "resistivity_times_mean_free_path_along_worst_axis_1e-16_ohm_m2": 11.1, "spin_polarisation_of_current_percent": 60}, "ground_state": {"method": "r²SCAN", "program": "dft", "energy_above_hull_meV_per_atom": 32, "magnetic_order": "ferromagnetic"}, "notes_on_the_results": {"notes": ["The plasma frequency is 5.34 eV along c, 5.20 along b and 4.67 along a, with a root mean square of 5.08.", "The resistivity times λ is 7.78 × 10⁻¹⁶ Ω m² along c, 8.29 along b and 11.1 along a, with a harmonic mean of 8.84.", "The mean plasma frequency is 4.55 eV for the majority spin and 2.27 eV for the minority spin, which add in squares. In these sums the two spins have 0.15 and 0.85 states per eV and atom, with root-mean-square velocities of 7.64 and 1.58 × 10⁵ m/s. With one relaxation time, the current's spin polarisation is 60%, in favour of the majority spin.", "The remaining notes are on the crystal's structure and ground state.", "The ground state leaves out spin–orbit coupling, which is strong on Rh, and can change or remove the moments, and with them the order and any gap."]}, "run_times": {"this_property": ["r²SCAN single point with band energies, 35 runs (16 atoms, 1,296 k-points, spin-polarised): from 1.8 min (bands at 90 k-points) to 5.8 min (bands at 207 k-points) on 16 vCPUs, summing to 97 min.", "BoltzTraP2, band interpolation and Boltzmann transport, 4 runs (16 atoms): from 35 s (32 bands, 90 irreducible k-points) to 53 s (33 bands, 1,379 irreducible k-points) on 4 vCPUs (AMD EPYC), summing to 2.8 min.", "BoltzTraP2, band interpolation and Boltzmann transport (16 atoms, 33 bands, 3,848 irreducible k-points): 99 s on 32 vCPUs (Intel Xeon).", "Together these used 27 vCPU-hours."]}}